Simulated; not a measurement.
{"material": "V(110) on TiN(001) (rock salt structure)", "family": "metal films on conducting carbides and nitrides", "design": {"metal": "V(110)", "substrate": "TiN(001)"}, "interface": "V(110) on TiN(001) (rock salt structure)", "metal_structure": "bcc", "model": "A clean film on a clean face, at 0 K. It is strained to a common cell with at least six of its atoms to a layer, and never to a smaller one or a multiple of that, even where the two lattices match, so it usually meets the face at many different sites. The work of adhesion is the work to part them, or twice the metal's surface energy if that is less. The contact angle follows from it by the Young–Dupré equation.", "method": "r²SCAN+rVV10 with PAW at 450 eV, in the DFT code. The learned potential PET-MAD searched for the face's reconstruction and the film's placing, and DFT relaxed the lowest that it found, with the ceramic's lower half held and the film's outer layers rigid. There is no dipole correction. Each material's crystal and surface energy, and an insulator's band edges, were calculated once beforehand, and aren't among this design's timed runs.", "check_against_measurements": {"summary": "The work of adhesion was compared with published wetting, mostly read at second hand (Samsonov 1980, Xiao 1996, Nicholas 1998, Frage 2002, and others). Nearly all is of liquid drops, whose works were divided by 0.78, the median ratio of the liquids' measured tensions to the calculated surface energies. Only six pairs on these crystals were scored, too few for a verdict. Changes between Ag, Cu, Co and Ni on TiN were 0.89 J/m² off, against 1.68 for predicting none. The one change of substrate was 2.7 J/m² off, against a single doubtful angle for Co on ZrN, so the least change is supported only for a change of metal. On TiN and TiC, Ag, Cu, Co and Sn came out 0.5 to 1.2 J/m² too high. Pairs that reacted in the laboratory or were disputed were left out, though some are allowed here, such as Co on TiC. The angle was not scored, and the height is unchecked. Those six are all on the rock salt structure. Two that were found later, Cu on Mo₂C and Ag on Ti₂SnC, were missed by 0.1 and 0.2 J/m². The second was calculated to wet fully, so its value is just twice silver's surface energy. The other structures are unchecked, as are films of Sb, Bi and compounds.", "properties": {"work of adhesion": {"bar": "missed, with an error in a change of 1.30 J/m² where at most 0.45 was allowed, on 4 independent changes where 8 were needed", "least_change_taken_as_resolved": "1.5 J/m²"}}}, "caution": "Some of these results are doubtful; see the notes after them.", "work_of_adhesion_J_per_m2": 3.58, "work_to_part_J_per_m2": 3.58, "work_to_part_before_sides_relax_J_per_m2": 4.93, "work_to_part_by_PET_MAD_J_per_m2": 2.85, "given_back_as_sides_relax_J_per_m2": {"film": 0.89, "ceramic": 0.46}, "contact_angle_degrees": 77, "metal_surface_energy_J_per_m2": 2.92, "ceramic_surface_energy_mean_of_both_faces_J_per_m2": 1.86, "first_layer_above_highest_ceramic_atom_angstrom": 1.89, "first_layer_to_nearest_ceramic_atom": {"V–Ti": {"least_angstrom": 2.5, "mean_angstrom": 2.65, "film_atoms": 7, "film_atoms_near_the_least": 7, "near_means_within_angstrom": 0.35}, "V–N": {"least_angstrom": 2.02, "mean_angstrom": 2.31, "film_atoms": 7, "film_atoms_near_the_least": 6, "near_means_within_angstrom": 0.35}}, "in_the_top_angstrom_of_a_cell_of_the_bare_face": "1 N and 1 Ti", "area_angstrom2": 44.6, "film_principal_strains": [0.0142, 0.004], "angle_as_laid_between_film_shortest_in_plane_bond_and_face_shortest_repeat_degrees": 9.5, "k_mesh": [6, 3, 1], "structure_relaxed_by_PET_MAD": {"cell_angstrom": [[2.988, 2.988, 0.0], [-5.975, 8.963, 0.0], [0.0, 0.0, 26.01]], "elements": ["Ti", "Ti", "Ti", "Ti", "Ti", "N", "N", "N", "N", "N", "Ti", "Ti", "Ti", "Ti", "Ti", "N", "N", "N", "N", "N", "Ti", "Ti", "Ti", "Ti", "Ti", "N", "N", "N", "N", "N", "Ti", "Ti", "Ti", "Ti", "Ti", "N", "N", "N", "N", "N", "V", "V", "V", "V", "V", "V", "V", "V", "V", "V", "V", "V", "V", "V", "V", "V", "V", "V", "V", "V", "V", "V", "V", "V", "V", "V", "V", "V"], "positions_angstrom": [[-1.494, 7.469, 5.66], [-4.482, 7.469, 5.66], [1.494, 1.493, 5.66], [1.494, 4.481, 5.66], [-1.494, 4.481, 5.66], [-2.988, 8.963, 5.5], [2.987, 2.987, 5.5], [-0.0, 2.987, 5.5], [-0.0, 5.975, 5.5], [-2.988, 5.975, 5.5], [-2.988, 5.975, 7.657], [-2.988, 8.963, 7.657], [0.0, 0.0, 7.657], [0.0, 2.988, 7.657], [0.0, 5.975, 7.657], [-1.494, 7.469, 7.657], [-4.482, 7.469, 7.657], [1.494, 1.494, 7.657], [1.494, 4.481, 7.657], [-1.494, 4.481, 7.657], [-1.494, 7.47, 9.739], [-4.452, 7.441, 9.8], [1.505, 1.483, 9.739], [1.482, 4.493, 9.739], [-1.524, 4.512, 9.799], [-2.972, 8.949, 9.797], [0.006, -0.005, 9.751], [-0.003, 2.992, 9.751], [-0.012, 5.988, 9.797], [-2.985, 5.974, 9.87], [-2.984, 5.975, 12.257], [-3.043, 9.02, 11.885], [2.961, 3.016, 11.812], [0.033, 2.957, 11.812], [0.062, 5.916, 11.884], [-1.49, 7.467, 12.323], [-4.515, 7.507, 11.912], [1.484, 1.507, 11.828], [1.512, 4.466, 11.827], [-1.452, 4.444, 11.912], [4.591, 7.362, 13.88], [1.895, 7.072, 13.932], [2.406, 9.549, 14.244], [-0.0, 8.969, 14.883], [0.595, 11.36, 14.244], [-1.877, 10.846, 13.931], [4.382, 4.583, 13.882], [2.771, 3.211, 16.093], [3.222, 5.748, 16.092], [3.687, 8.27, 16.195], [1.197, 7.776, 16.41], [1.5, 10.459, 16.425], [-1.183, 10.156, 16.418], [-0.682, 12.64, 16.194], [4.704, 7.254, 18.406], [2.144, 6.827, 18.406], [2.57, 9.388, 18.406], [0.01, 8.962, 18.406], [0.436, 11.522, 18.406], [-2.124, 11.096, 18.406], [4.278, 4.693, 18.406], [2.784, 3.2, 20.51], [3.211, 5.76, 20.51], [3.638, 8.321, 20.51], [1.077, 7.894, 20.51], [1.504, 10.455, 20.51], [-1.057, 10.028, 20.51], [-0.63, 12.589, 20.51]]}, "structure_relaxed_by_DFT": {"cell_angstrom": [[2.988, 2.988, 0.0], [-5.975, 8.963, 0.0], [0.0, 0.0, 26.01]], "elements": ["Ti", "Ti", "Ti", "Ti", "Ti", "N", "N", "N", "N", "N", "Ti", "Ti", "Ti", "Ti", "Ti", "N", "N", "N", "N", "N", "Ti", "Ti", "Ti", "Ti", "Ti", "N", "N", "N", "N", "N", "Ti", "Ti", "Ti", "Ti", "Ti", "N", "N", "N", "N", "N", "V", "V", "V", "V", "V", "V", "V", "V", "V", "V", "V", "V", "V", "V", "V", "V", "V", "V", "V", "V", "V", "V", "V", "V", "V", "V", "V", "V"], "positions_angstrom": [[-1.494, 7.469, 5.66], [-4.482, 7.469, 5.66], [1.494, 1.493, 5.66], [1.494, 4.481, 5.66], [-1.494, 4.481, 5.66], [-2.988, 8.963, 5.5], [2.987, 2.987, 5.5], [-0.0, 2.987, 5.5], [-0.0, 5.975, 5.5], [-2.988, 5.975, 5.5], [-2.988, 5.975, 7.657], [-2.988, 8.963, 7.657], [0.0, 0.0, 7.657], [0.0, 2.988, 7.657], [0.0, 5.975, 7.657], [-1.494, 7.469, 7.657], [-4.482, 7.469, 7.657], [1.494, 1.494, 7.657], [1.494, 4.481, 7.657], [-1.494, 4.481, 7.657], [-1.49, 7.474, 9.81], [-4.455, 7.451, 9.821], [1.506, 1.49, 9.765], [1.488, 4.495, 9.764], [-1.513, 4.51, 9.818], [-2.971, 8.955, 9.792], [0.007, 0.001, 9.752], [-0.0, 2.996, 9.751], [-0.01, 5.994, 9.79], [-2.984, 5.981, 9.885], [-2.98, 5.986, 12.187], [-3.036, 9.027, 11.871], [2.965, 3.024, 11.805], [0.033, 2.97, 11.803], [0.06, 5.931, 11.871], [-1.486, 7.481, 12.208], [-4.517, 7.521, 11.899], [1.478, 1.522, 11.83], [1.518, 4.473, 11.834], [-1.444, 4.449, 11.896], [4.595, 7.38, 13.852], [1.879, 7.107, 13.883], [2.386, 9.598, 14.18], [0.018, 8.977, 14.84], [0.619, 11.356, 14.19], [-1.868, 10.856, 13.889], [4.382, 4.605, 13.852], [2.769, 3.241, 16.057], [3.227, 5.774, 16.057], [3.701, 8.285, 16.144], [1.228, 7.777, 16.331], [1.51, 10.482, 16.38], [-1.197, 10.196, 16.321], [-0.691, 12.684, 16.144], [4.708, 7.289, 18.269], [2.147, 6.862, 18.269], [2.574, 9.423, 18.269], [0.013, 8.996, 18.269], [0.44, 11.557, 18.269], [-2.121, 11.13, 18.269], [4.281, 4.728, 18.269], [2.787, 3.234, 20.374], [3.214, 5.795, 20.374], [3.641, 8.356, 20.374], [1.08, 7.929, 20.374], [1.507, 10.49, 20.374], [-1.054, 10.063, 20.374], [-0.627, 12.624, 20.374]]}, "notes_on_the_results": {"warnings": ["The ceramic's top, from which the height is taken, is at its highest N, and 0.27 Å above the bare face's. Of the atoms in its outer 1 Å, 1 of 5 N has risen by 0.27 Å, 1 of 5 Ti has risen by 0.41 Å and 2 of 5 N have sunk by 0.10 to 0.11 Å. The rest have kept their heights within 0.1 Å."]}, "run_times": ["search of a film's placings with PET-MAD (68 atoms): 59 s on 16 vCPUs (AMD EPYC).", "r²SCAN+rVV10 relaxation of a slab, 5 runs (28 to 68 atoms): 40 to 251 s each on 16 vCPUs (AMD EPYC)."]}